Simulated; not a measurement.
{"formula": "K2TlCd2F7", "space_group": "I4/mmm", "property": "Bader charges", "method": {"name": "r²SCAN, with Bader's analysis of the density", "program": "our DFT code", "known_error": "In our tests on over 100 crystals, our DFT code's and VASP's mean charges of an element differed by 0.01 e in the median, and by about 0.3 e at most, in perchlorates, where our DFT code's match a calculation with all the electrons."}, "notes": ["A Bader charge is not an oxidation state: in a salt it's usually smaller, and in an alloy it also counts how the atoms share the space.", "Our own script averages the atoms' charges, and gives any maximum of the density on a bond between two like atoms of a non-metal or metalloid to those atoms.", "The values leave out spin–orbit coupling.", "The remaining notes are on the crystal's structure and ground state.", "Without spin–orbit coupling, the gap in r²SCAN of a halide of Tl or Pb is typically about 10% too narrow.", "With spin–orbit coupling a gap in r²SCAN is usually too narrow, so it needn't be nearer the real one than the gap without."], "structure": {"cell": {"a": 4.398, "c": 21.972}, "sites": [["K", "4e", 0, 0, 0.1846], ["Tl", "2a", 0, 0, 0], ["Cd", "4e", 0, 0, 0.399], ["F", "2b", 0, 0, 0.5], ["F", "4e", 0, 0, 0.2997], ["F", "8g", 0, 0.5, 0.0998]], "relaxed_in": "r²SCAN", "starting_structure": "a calculated one from the Alexandria database"}, "values": {"mean_charges_e": {"K": 0.9, "Tl": 0.89, "Cd": 1.48, "F": -0.81}, "mean_basin_volumes_Å3": {"K": 20.8, "Tl": 28.4, "Cd": 13.5, "F": 16.1}}, "ground_state": {"method": "r²SCAN", "program": "our DFT code", "energy_above_hull_meV_per_atom": 26, "magnetic_order": "none"}, "run_times": {"this_property": ["Our DFT code, r²SCAN single point with Bader charges (12 atoms, 243 k-points): 19 s on 4 vCPUs (Intel Xeon)."]}}